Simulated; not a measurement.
{"material": "amorphous Hf₅₀La₅₀ oxide", "family": "optical oxide films and glasses", "design": {"base": "Hf", "second": "La", "second_percent": 50, "third": null, "third_percent": 0, "fourth": null, "fourth_percent": 0}, "nominal_atomic_percent": {"Hf": 18.18, "La": 18.18, "O": 63.64}, "method": "One cell of this glass, which learned potentials quenched from the melt and DFT then relaxed. One cell's values scatter about the glass's. Springs kept the hot anions from pairing. So fast a quench leaves more disorder than a real glass has, and the composition may really crystallise or unmix. VASP then calculated the cells in r²SCAN+rVV10 at one k-point, without spin. A cell counts as relaxed if no force is over 0.15 eV/Å. A learned potential proposes how the ions follow a strain or a field, and directions in which it slides are pinned. That can leave one cell's modulus a fifth too high. The moduli are Voigt's averages, an upper bound. Neighbours are counted within 1.32 times the cation's usual distance to its three nearest anions, and their means are over the cations. The mean bond length averages each kind of bond's median. The formation energy is from the elements' crystals and molecules, whose runs had their own cutoff and k-meshes, with no correction. The electrons' responses are plain r²SCAN's. The spectrum is of independent electrons on a finer mesh, with the empty bands raised by HSE06's shift. Tauc's line is fitted where α is 30,000 to 200,000 per cm, and no gap is given where it ends well below the cells' lowest transitions. The index is at 633 nm, from ε∞ in a finite field, with that spectrum's dispersion.", "check_against_measurements": {"summary": "Against measurements on dense films and bulk glasses of oxides and oxynitrides, this method's mean error, and its root-mean-square error in a change, were: density 1% low and 5% (45 cases); Young's modulus 18% low and 21% (29 cases); index 1% high and 3% (34 cases); dielectric constant κ 3% low and 37% (76 cases); Tauc gap 13% low and 23% (31 cases, and 1 with no value). Over amorphous materials of all sorts, they were 1% high and 2% for 50 bond lengths, and 1% high and 13% for 53 coordination numbers. No formation energy or thermal conductivity was compared.", "properties": {"density": {"bar": "met", "least_change_taken_as_resolved": "12%"}, "Young's modulus": {"bar": "missed, with an error in a change of 21% (23% among films), against a bar of 11% and 64% for predicting no change", "least_change_taken_as_resolved": "26%"}, "refractive index": {"bar": "missed, with an error in a change of 4.1% among films, against a bar of 3.5% and 19% for predicting no change", "least_change_taken_as_resolved": "7%"}, "dielectric constant κ": {"bar": "missed, with an error in a change of 37% (45% among films), against a bar of 15% and 90% for predicting no change", "least_change_taken_as_resolved": "57%"}, "Tauc gap": {"bar": "missed, with an error in a change of 23%, against a bar of 9% and 39% for predicting no change", "least_change_taken_as_resolved": "26%"}, "mean bond length": {"bar": "missed, with an error in a change of 2.7% among films, against a bar of 2% and 22% for predicting no change", "least_change_taken_as_resolved": "4%"}, "mean coordination number": {"bar": "missed, with an error in a change of 13% (15% among films), against a bar of 10% and 69% for predicting no change", "least_change_taken_as_resolved": "17%"}}}, "known_limit": "In the comparison with measurements, five of nine films with much La or Zr had a calculated κ of 1.6 to 1.8 times the measured one, though two of LaLuO₃ had a third too little. So a rise in κ that comes from adding either may not be real.", "atoms_in_the_cell": {"Hf": 18, "La": 18, "O": 63}, "density_g_per_cm3": 7.894, "youngs_modulus_gpa": 99.679, "mean_coordination": 6.722, "mean_bond_length_angstrom": 2.333, "formation_energy_ev_per_atom": -3.783, "bulk_modulus_gpa": 90.899, "shear_modulus_gpa": 37.836, "failures": [], "structure_from_the_learned_potential": {"cubic_cell_side_angstrom": 11.289, "positions_angstrom": {"Hf": [[1.881, 5.225, 0.197], [7.237, 7.58, 5.267], [9.911, 10.261, 8.644], [0.752, 10.554, 11.025], [0.781, 10.719, 3.077], [10.665, 1.4, 6.252], [5.359, 10.291, 6.98], [3.776, 7.286, 7.203], [2.498, 0.829, 8.732], [4.135, 4.363, 2.328], [0.695, 7.153, 9.467], [10.032, 4.902, 0.873], [4.685, 9.995, 3.822], [6.012, 1.097, 10.106], [7.231, 9.733, 11.086], [4.836, 4.789, 5.403], [9.216, 5.031, 7.464], [6.433, 1.841, 2.555]], "La": [[1.655, 9.893, 6.359], [7.165, 2.105, 6.984], [6.917, 7.339, 8.622], [8.306, 10.675, 4.821], [9.954, 8.068, 1.955], [9.436, 1.143, 1.189], [4.069, 4.042, 8.987], [3.404, 1.117, 0.852], [3.659, 1.734, 4.948], [10.7, 7.454, 5.705], [11.269, 2.715, 9.736], [8.64, 4.231, 4.143], [2.581, 7.339, 3.5], [7.122, 4.243, 11.097], [0.947, 3.406, 3.211], [3.901, 8.562, 10.423], [1.276, 4.487, 6.731], [6.318, 7.205, 2.042]], "O": [[5.748, 2.157, 0.717], [0.613, 0.429, 7.762], [8.318, 9.281, 9.436], [7.37, 6.143, 3.898], [9.026, 8.429, 4.37], [5.805, 0.193, 5.336], [4.85, 8.805, 8.239], [8.129, 5.383, 9.112], [11.195, 8.977, 10.027], [2.306, 5.361, 2.25], [7.723, 4.233, 6.343], [10.851, 9.101, 7.307], [11.086, 11.043, 4.997], [1.992, 10.575, 1.375], [6.424, 2.905, 9.239], [0.526, 8.642, 3.475], [4.099, 9.06, 5.672], [3.496, 4.071, 0.192], [7.823, 0.442, 2.801], [3.035, 4.063, 4.727], [8.05, 3.06, 2.088], [3.439, 0.103, 7.082], [4.181, 8.663, 2.45], [8.399, 6.036, 1.022], [10.718, 10.227, 1.451], [10.415, 0.266, 10.199], [10.485, 5.048, 2.789], [3.517, 5.269, 6.936], [4.557, 5.921, 3.637], [6.206, 0.278, 8.282], [2.571, 10.772, 4.176], [10.928, 6.182, 8.025], [8.001, 9.04, 1.443], [2.236, 7.866, 8.396], [6.199, 7.989, 10.879], [2.126, 2.769, 8.201], [0.137, 1.3, 2.589], [4.87, 0.479, 2.844], [7.053, 9.238, 6.57], [9.378, 3.326, 11.039], [2.006, 7.285, 5.786], [8.529, 6.869, 6.702], [0.544, 3.762, 0.69], [2.172, 7.21, 11.121], [6.414, 8.969, 3.945], [1.586, 5.08, 9.482], [1.475, 1.217, 10.638], [11.08, 6.322, 0.005], [5.342, 10.6, 11.007], [3.067, 2.573, 2.571], [8.987, 1.882, 5.188], [5.608, 5.172, 1.262], [10.253, 3.15, 7.616], [7.745, 0.438, 10.948], [9.142, 0.247, 7.287], [5.54, 3.299, 3.731], [0.899, 2.455, 5.438], [4.689, 6.362, 8.961], [4.043, 1.588, 9.802], [10.447, 5.094, 5.619], [5.031, 3.052, 6.465], [2.396, 10.322, 9.773], [5.609, 6.622, 6.205]]}}, "structure_relaxed_by_dft": {"cubic_cell_side_angstrom": 11.224, "positions_angstrom": {"Hf": [[1.855, 5.193, 0.19], [7.209, 7.535, 5.244], [9.854, 10.206, 8.573], [0.737, 10.494, 10.965], [0.772, 10.657, 3.062], [10.602, 1.394, 6.206], [5.337, 10.23, 6.939], [3.757, 7.24, 7.167], [2.475, 0.817, 8.679], [4.106, 4.343, 2.35], [0.673, 7.123, 9.396], [9.955, 4.852, 0.87], [4.651, 9.951, 3.789], [5.985, 1.103, 10.05], [7.183, 9.684, 11.037], [4.933, 4.782, 5.379], [9.15, 5.0, 7.416], [6.408, 1.839, 2.529]], "La": [[1.645, 9.816, 6.323], [7.142, 2.085, 6.951], [6.881, 7.326, 8.565], [8.283, 10.593, 4.765], [9.925, 7.991, 1.903], [9.402, 1.148, 1.179], [4.041, 4.016, 8.943], [3.382, 1.107, 0.842], [3.632, 1.753, 4.954], [10.655, 7.38, 5.628], [11.191, 2.705, 9.658], [8.583, 4.198, 4.105], [2.585, 7.316, 3.483], [7.051, 4.254, 11.019], [0.942, 3.421, 3.222], [3.874, 8.513, 10.392], [1.3, 4.487, 6.7], [6.283, 7.184, 2.048]], "O": [[5.7, 2.179, 0.709], [0.562, 0.398, 7.728], [8.261, 9.249, 9.382], [7.203, 6.015, 3.964], [8.966, 8.307, 4.283], [5.783, 0.193, 5.301], [4.82, 8.768, 8.209], [8.079, 5.368, 9.061], [11.098, 8.917, 9.998], [2.288, 5.356, 2.232], [7.611, 4.244, 6.296], [10.798, 8.987, 7.291], [10.996, 10.946, 4.957], [1.994, 10.489, 1.365], [6.387, 2.898, 9.176], [0.527, 8.575, 3.46], [4.058, 8.97, 5.635], [3.463, 4.036, 0.182], [7.798, 0.447, 2.78], [3.077, 4.064, 4.667], [8.027, 3.061, 2.045], [3.423, 0.095, 7.034], [4.187, 8.633, 2.387], [8.344, 6.023, 1.055], [10.653, 10.197, 1.462], [10.335, 0.275, 10.131], [10.433, 5.087, 2.782], [3.54, 5.238, 6.878], [4.53, 5.923, 3.644], [6.187, 0.264, 8.238], [2.568, 10.689, 4.151], [10.874, 6.09, 7.971], [7.97, 8.999, 1.45], [2.22, 7.84, 8.344], [6.172, 7.939, 10.836], [2.101, 2.736, 8.128], [0.153, 1.317, 2.596], [4.852, 0.49, 2.818], [7.031, 9.172, 6.554], [9.299, 3.318, 10.927], [1.962, 7.191, 5.758], [8.511, 6.83, 6.665], [0.518, 3.73, 0.697], [2.116, 7.182, 11.062], [6.374, 8.916, 3.94], [1.587, 5.039, 9.404], [1.456, 1.21, 10.577], [10.989, 6.266, 11.195], [5.293, 10.56, 10.974], [3.048, 2.56, 2.563], [8.944, 1.898, 5.122], [5.546, 5.172, 1.254], [10.136, 3.086, 7.554], [7.702, 0.453, 10.91], [9.061, 0.216, 7.186], [5.558, 3.296, 3.717], [0.95, 2.399, 5.418], [4.647, 6.329, 8.949], [4.021, 1.567, 9.726], [10.401, 5.022, 5.568], [5.009, 3.023, 6.444], [2.365, 10.254, 9.707], [5.615, 6.607, 6.244]]}}, "run_times": ["melt and quench on the learned potential PET-MAD-S 1.6, 6 runs (99 atoms): 11,687 to 22,250 s each on 4 vCPUs (AMD EPYC).", "r²SCAN+rVV10 relaxation in VASP, 6 runs (99 atoms): 528 to 6,086 s each on 16 vCPUs (AMD EPYC, Intel Xeon).", "r²SCAN response to a field in VASP, 4 runs (99 atoms): 1,940 to 4,527 s each on 16 vCPUs (AMD EPYC, Intel Xeon).", "r²SCAN+rVV10 force constants in VASP, 4 runs (99 atoms): 1,030 to 1,768 s each on 16 vCPUs (AMD EPYC, Intel Xeon).", "r²SCAN+rVV10 elastic constants in VASP, 6 runs (99 atoms): 1,671 to 4,473 s each on 16 vCPUs (AMD EPYC, Intel Xeon).", "HSE06 levels in VASP, 4 runs (99 atoms): 299 to 805 s each on 16 vCPUs (AMD EPYC, Intel Xeon).", "r²SCAN optical spectrum in VASP, 4 runs (99 atoms): 818 to 1,587 s each on 16 vCPUs (AMD EPYC, Intel Xeon)."]}